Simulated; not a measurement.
{"formula": "ErTmO2S", "space_group": "P3m1", "property": "band gap", "method": {"name": "HSE06, without phonons or spin–orbit coupling", "program": "our DFT code", "known_error": "In our tests on crystals other than halides to which it gave 4 to 6 eV, HSE06 missed 14 measured band gaps by 0.4 eV on average, nearly always too narrow, and 28 edges of absorption by as much, either way."}, "notes": ["Real 4f levels can lie within the gap, and absorb light below it.", "The remaining notes are on the crystal's structure and ground state.", "Er and Tm are calculated as trivalent, with their 4f electrons held in the core, so those moments and levels are left out. Their PAW files are pslibrary's, regenerated with an added f projector that was set by agreement with VASP.", "Tm's empty 4f level may really lie below the conduction band, and narrow the gap."], "structure": {"cell": {"a": 3.727, "c": 6.506}, "sites": [["Er", "1a", 0, 0, 0], ["Tm", "1b", "1/3", "2/3", 0.4323], ["O", "1a", 0, 0, 0.3467], ["O", "1b", "1/3", "2/3", 0.0888], ["S", "1c", "2/3", "1/3", 0.7155]], "relaxed_in": "r²SCAN", "starting_structure": "a calculated one from the Open Quantum Materials Database"}, "values": {"band_gap_eV": 4.17, "gap_type": "indirect", "valence_top_at": "A", "conduction_bottom_at": "K", "least_direct_gap_eV": 4.28, "least_direct_gap_at": "Γ"}, "ground_state": {"method": "r²SCAN", "program": "our DFT code", "energy_above_hull_meV_per_atom": 1, "band_gap_eV": 3.46, "magnetic_order_without_4f_moments": "none"}, "run_times": {"this_property": ["Our DFT code, HSE06 single point with band energies (5 atoms, 75 k-points, bands at 3 k-points): 33 s on 16 vCPUs (Intel Xeon)."]}}